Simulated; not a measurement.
{"series": "Ru on Ta's site in different crystals", "what_changes": "the host, in order of its band gap", "about": "These values are gathered from the members' own records, and the series may have further members that aren't given here. A pair of members is compared in the methods that have both. The methods disagree on it if two put it in opposite orders, each by more than any stated margin, and it's otherwise too close to tell if one is within that margin. Signs are counted likewise. A percentage is null where the mean size is within the margin. Agreement between methods doesn't show that they're right.", "quantities": [{"quantity": "the donor level, at which it stops being positive, in eV below the conduction-band bottom", "methods_and_checks": ["Each member is one guest atom in a supercell at one k-point, corrected for the cell's size, and usually by a larger cell in r²SCAN, which in narrow gaps has four. With VASP its structures were searched for in PBEsol and relaxed in r²SCAN, with rVV10 where that is named. The hybrids HSE06 and DD-RSH-CAM, in our DFT code, start mainly from those and from each other's, and r²SCAN's levels are set against HSE06's band edges, so the three aren't independent. Spin–orbit coupling is left out. Where an element has several sites, members may be on different ones. A value that isn't settled is left out, and the members' own records have further doubts. On 104 measured levels r²SCAN was 14% of the gap off on average, which passed our mark. It missed on 3d metals on a site and in Ge. On 105 measured levels HSE06 was 13% of the gap off on average, which passed our mark. It missed on 3d metals on a site, on interstitials and in Ge. On 98 measured levels DD-RSH-CAM was 16% of the gap off on average, which passed our mark. It missed on 3d metals on a site, on interstitials, in Ge, on single acceptors, on interstitial hydrogen and on 3d metals. The tests of the method as it's run here weren't blind: the calculation, and our rules for which values count, were refined after results on those cases had been seen, though nothing was fitted to them. In earlier blind tests against measurement, all three passed our mark on hydrogen and missed it on single donors, and r²SCAN passed it on 3d metals and missed it on single acceptors. A level in the gap is never negative, so the tally of signs says nothing here."], "members": [{"member": "Ta3N5 (Cmcm)", "note": "It is (+3/0) in HSE06 and DD-RSH-CAM.", "r²SCAN": 1.47, "HSE06": 1.41, "DD-RSH-CAM": 1.35}, {"member": "Ta2O5 (C2/c)", "r²SCAN": 3.39, "HSE06": 3.65, "DD-RSH-CAM": 3.99}, {"member": "LiTaO3 (R3c)", "r²SCAN": 3.86, "HSE06": 4.15, "DD-RSH-CAM": 4.6}], "agreement": {"margin": 0.05, "all methods": {"on_each_member's_sign": {"agree": 3, "disagree": 0}, "on_each_pair's_order": {"agree": 3, "disagree": 0}}, "HSE06 against r²SCAN": {"on_each_member's_sign": {"agree": 3, "disagree": 0}, "on_each_pair's_order": {"agree": 3, "disagree": 0}, "mean_difference": 0.163, "mean_absolute_difference_as_percent_of_the_mean_size": 7.0, "mean_absolute_difference_in_changes_between_members_as_percent_of_their_mean_size": 14.6}, "DD-RSH-CAM against r²SCAN": {"on_each_member's_sign": {"agree": 3, "disagree": 0}, "on_each_pair's_order": {"agree": 3, "disagree": 0}, "mean_difference": 0.407, "mean_absolute_difference_as_percent_of_the_mean_size": 16.7, "mean_absolute_difference_in_changes_between_members_as_percent_of_their_mean_size": 36.0}}}, {"quantity": "the acceptor level, at which it turns negative, in eV above the valence-band top", "methods_and_checks": ["Each member is one guest atom in a supercell at one k-point, corrected for the cell's size, and usually by a larger cell in r²SCAN, which in narrow gaps has four. With VASP its structures were searched for in PBEsol and relaxed in r²SCAN, with rVV10 where that is named. The hybrids HSE06 and DD-RSH-CAM, in our DFT code, start mainly from those and from each other's, and r²SCAN's levels are set against HSE06's band edges, so the three aren't independent. Spin–orbit coupling is left out. Where an element has several sites, members may be on different ones. A value that isn't settled is left out, and the members' own records have further doubts. On 104 measured levels r²SCAN was 14% of the gap off on average, which passed our mark. It missed on 3d metals on a site and in Ge. On 105 measured levels HSE06 was 13% of the gap off on average, which passed our mark. It missed on 3d metals on a site, on interstitials and in Ge. On 98 measured levels DD-RSH-CAM was 16% of the gap off on average, which passed our mark. It missed on 3d metals on a site, on interstitials, in Ge, on single acceptors, on interstitial hydrogen and on 3d metals. The tests of the method as it's run here weren't blind: the calculation, and our rules for which values count, were refined after results on those cases had been seen, though nothing was fitted to them. In earlier blind tests against measurement, all three passed our mark on hydrogen and missed it on single donors, and r²SCAN passed it on 3d metals and missed it on single acceptors. A level in the gap is never negative, so the tally of signs says nothing here."], "members": [{"member": "Ta3N5 (Cmcm)", "r²SCAN": 1.41, "HSE06": 1.23, "DD-RSH-CAM": 1.28}, {"member": "Ta2O5 (C2/c)", "r²SCAN": 2.6, "HSE06": 2.33, "DD-RSH-CAM": 2.79}, {"member": "LiTaO3 (R3c)", "r²SCAN": 3.1, "HSE06": 2.8, "DD-RSH-CAM": 3.4}], "agreement": {"margin": 0.05, "all methods": {"on_each_member's_sign": {"agree": 3, "disagree": 0}, "on_each_pair's_order": {"agree": 3, "disagree": 0}}, "HSE06 against r²SCAN": {"on_each_member's_sign": {"agree": 3, "disagree": 0}, "on_each_pair's_order": {"agree": 3, "disagree": 0}, "mean_difference": -0.25, "mean_absolute_difference_as_percent_of_the_mean_size": 10.5, "mean_absolute_difference_in_changes_between_members_as_percent_of_their_mean_size": 7.1}, "DD-RSH-CAM against r²SCAN": {"on_each_member's_sign": {"agree": 3, "disagree": 0}, "on_each_pair's_order": {"agree": 3, "disagree": 0}, "mean_difference": 0.12, "mean_absolute_difference_as_percent_of_the_mean_size": 8.7, "mean_absolute_difference_in_changes_between_members_as_percent_of_their_mean_size": 25.4}}}, {"quantity": "formation energy from the elements at 0 K, with the Fermi level in mid-gap, in eV", "methods_and_checks": ["The guest comes from its element at 0 K, and any atom that it replaces returns to its own, so no compound limits their chemical potentials. The Fermi level is in the middle of HSE06's gap, and each method has its own lowest charge there. The elements have r²SCAN's structures and magnetic orders in each method, but for weak moments and moves worth under 0.05 eV, and any change that r²SCAN found in a larger supercell is added in each. Unless it's noted otherwise, the r²SCAN and rev-vdW-DF2 values are VASP's, shifted by our DFT code's difference from it on single points in r²SCAN. The HSE06 value comes from the same code and supercells as its levels, with no dispersion forces. The rev-vdW-DF2 value comes from single points in VASP on r²SCAN's structures and spins, at each charge within 0.5 eV of the lowest in r²SCAN. HSE06's and rev-vdW-DF2's formation energies haven't been checked against measurements."], "members": [{"member": "Ta3N5 (Cmcm)", "note": "HSE06's value rests on elemental Ru and Ta, and a hybrid is poorly suited to a metal with partly filled d bands.", "r²SCAN": 6.03, "HSE06": 6.08, "rev-vdW-DF2": 5.93}, {"member": "Ta2O5 (C2/c)", "note": "The charge in mid-gap is 0 in r²SCAN, −1 in HSE06, 0 in rev-vdW-DF2. HSE06's value rests on elemental Ru and Ta, and a hybrid is poorly suited to a metal with partly filled d bands.", "r²SCAN": 7.75, "HSE06": 7.75, "rev-vdW-DF2": 7.63}, {"member": "LiTaO3 (R3c)", "note": "HSE06's value rests on elemental Ru and Ta, and a hybrid is poorly suited to a metal with partly filled d bands.", "r²SCAN": 7.7, "HSE06": 7.75, "rev-vdW-DF2": 7.62}], "agreement": {"margin": 0.1, "all methods": {"on_each_member's_sign": {"agree": 3, "disagree": 0}, "on_each_pair's_order": {"agree": 2, "disagree": 0, "too_close_to_tell": 1}}, "HSE06 against r²SCAN": {"on_each_member's_sign": {"agree": 3, "disagree": 0}, "on_each_pair's_order": {"agree": 2, "disagree": 0, "too_close_to_tell": 1}, "mean_difference": 0.0333, "mean_absolute_difference_as_percent_of_the_mean_size": 0.5, "mean_absolute_difference_in_changes_between_members_as_percent_of_their_mean_size": 2.9}, "rev-vdW-DF2 against r²SCAN": {"on_each_member's_sign": {"agree": 3, "disagree": 0}, "on_each_pair's_order": {"agree": 2, "disagree": 0, "too_close_to_tell": 1}, "mean_difference": -0.1, "mean_absolute_difference_as_percent_of_the_mean_size": 1.4, "mean_absolute_difference_in_changes_between_members_as_percent_of_their_mean_size": 2.3}}}]}